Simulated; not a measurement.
{"series": "The ions of HfCp₄₋ₙMeₙ, in the gas", "what_changes": "the number of Cp ligands that Me replaces, n", "about": "These values are gathered from the members' own records, and the series may have further members that aren't given here. A pair of members is compared in the methods that have both. The methods disagree on it if two put it in opposite orders, each by more than any stated margin, and it's otherwise too close to tell if one is within that margin. Signs are counted likewise. A percentage is null where the mean size is within the margin. Agreement between methods doesn't show that they're right.", "quantities": [{"quantity": "the vertical ionisation energy, in eV", "methods_and_checks": ["Single points in PySCF, in a triple-zeta basis with diffuse functions (quadruple zeta for CCSD(T)), on ωB97X-D3(BJ) structures, with a shared spin–orbit shift and, unless the value is vertical, zero-point energy. A member may never have been made. The check that follows covers only the members that are marked as within it. On 24 measured vertical ionisation energies of transition metals' compounds (d⁰ and d¹⁰ halides and oxides, metallocenes and two carbonyls), ωB97M-V is off by a mean of 0.22 eV (2.3%), which passes the limit of 5% that was set beforehand, as do its trends."], "members": [{"member": "HfCp2Me2", "note": "In ωB97M-V, HfCp2Me2⁺ at the neutral's structure slid away from the electronic state that it started in.", "ωB97M-V": 8.58, "PBE0-D3(BJ)": 8.24, "r²SCAN-D4": 8.04, "B2GP-PLYP-D3(BJ)": 8.4}, {"member": "HfCpMe3", "ωB97M-V": 9.05, "PBE0-D3(BJ)": 8.59, "r²SCAN-D4": 8.35, "B2GP-PLYP-D3(BJ)": 8.86}, {"member": "HfMe4", "ωB97M-V": 9.54, "PBE0-D3(BJ)": 9.2, "r²SCAN-D4": 8.85, "B2GP-PLYP-D3(BJ)": 9.37, "CCSD(T)": 9.55}], "agreement": {"margin": 0.05, "all methods": {"on_each_member's_sign": {"agree": 3, "disagree": 0}, "on_each_pair's_order": {"agree": 3, "disagree": 0}}, "PBE0-D3(BJ) against ωB97M-V": {"on_each_member's_sign": {"agree": 3, "disagree": 0}, "on_each_pair's_order": {"agree": 3, "disagree": 0}, "mean_difference": -0.38, "mean_absolute_difference_as_percent_of_the_mean_size": 4.2, "mean_absolute_difference_in_changes_between_members_as_percent_of_their_mean_size": 12.5}, "r²SCAN-D4 against ωB97M-V": {"on_each_member's_sign": {"agree": 3, "disagree": 0}, "on_each_pair's_order": {"agree": 3, "disagree": 0}, "mean_difference": -0.643, "mean_absolute_difference_as_percent_of_the_mean_size": 7.1, "mean_absolute_difference_in_changes_between_members_as_percent_of_their_mean_size": 16.7}, "B2GP-PLYP-D3(BJ) against ωB97M-V": {"on_each_member's_sign": {"agree": 3, "disagree": 0}, "on_each_pair's_order": {"agree": 3, "disagree": 0}, "mean_difference": -0.18, "mean_absolute_difference_as_percent_of_the_mean_size": 2.0, "mean_absolute_difference_in_changes_between_members_as_percent_of_their_mean_size": 2.1}}}, {"quantity": "the adiabatic ionisation energy, in eV", "methods_and_checks": ["Single points in PySCF, in a triple-zeta basis with diffuse functions (quadruple zeta for CCSD(T)), on ωB97X-D3(BJ) structures, with a shared spin–orbit shift and, unless the value is vertical, zero-point energy. A member may never have been made. Each ion has the lowest form that any start reached. Other isomers weren't searched for, and may lie lower. The check that follows covers only the members that are marked as within it. On 23 measured adiabatic ionisation energies of transition metals' compounds (small oxides, carbonyls, Cp compounds and three monofluorides), ωB97M-V is off by a mean of 0.22 eV (2.9%), which passes the limit of 5% that was set beforehand, as do its trends."], "members": [{"member": "HfCp2Me2", "ωB97M-V": 7.84, "PBE0-D3(BJ)": 7.69, "r²SCAN-D4": 7.66, "B2GP-PLYP-D3(BJ)": 7.78}, {"member": "HfCpMe3", "ωB97M-V": 8.4, "PBE0-D3(BJ)": 8.21, "r²SCAN-D4": 8.12, "B2GP-PLYP-D3(BJ)": 8.3}, {"member": "HfMe4", "ωB97M-V": 8.79, "PBE0-D3(BJ)": 8.59, "r²SCAN-D4": 8.46, "B2GP-PLYP-D3(BJ)": 8.68, "CCSD(T)": 8.79}], "agreement": {"margin": 0.05, "all methods": {"on_each_member's_sign": {"agree": 3, "disagree": 0}, "on_each_pair's_order": {"agree": 3, "disagree": 0}}, "PBE0-D3(BJ) against ωB97M-V": {"on_each_member's_sign": {"agree": 3, "disagree": 0}, "on_each_pair's_order": {"agree": 3, "disagree": 0}, "mean_difference": -0.18, "mean_absolute_difference_as_percent_of_the_mean_size": 2.2, "mean_absolute_difference_in_changes_between_members_as_percent_of_their_mean_size": 5.3}, "r²SCAN-D4 against ωB97M-V": {"on_each_member's_sign": {"agree": 3, "disagree": 0}, "on_each_pair's_order": {"agree": 3, "disagree": 0}, "mean_difference": -0.263, "mean_absolute_difference_as_percent_of_the_mean_size": 3.2, "mean_absolute_difference_in_changes_between_members_as_percent_of_their_mean_size": 15.8}, "B2GP-PLYP-D3(BJ) against ωB97M-V": {"on_each_member's_sign": {"agree": 3, "disagree": 0}, "on_each_pair's_order": {"agree": 3, "disagree": 0}, "mean_difference": -0.09, "mean_absolute_difference_as_percent_of_the_mean_size": 1.1, "mean_absolute_difference_in_changes_between_members_as_percent_of_their_mean_size": 5.3}}}, {"quantity": "the adiabatic electron affinity, in eV", "methods_and_checks": ["Single points in PySCF, in a triple-zeta basis with diffuse functions (quadruple zeta for CCSD(T)), on ωB97X-D3(BJ) structures, with a shared spin–orbit shift and, unless the value is vertical, zero-point energy. A member may never have been made. Each ion has the lowest form that any start reached. Other isomers weren't searched for, and may lie lower. The check that follows covers only the members that are marked as within it. On 36 measured adiabatic electron affinities of transition metals' compounds (mostly oxides and carbonyls, with only two halides), ωB97M-V is off by a mean of 0.20 eV (9.8%), which passes the limit of 12% that was set beforehand, as do its trends."], "members": [{"member": "HfCp2Me2", "note": "In ωB97M-V the anion lies above the neutral and a free electron, so it's at best metastable. HfCp2Me2⁻ holds its electron so weakly that more diffuse functions might bind it markedly more.", "ωB97M-V": -0.14, "PBE0-D3(BJ)": -0.06, "r²SCAN-D4": 0.0, "B2GP-PLYP-D3(BJ)": -0.13}, {"member": "HfCpMe3", "note": "In ωB97M-V the anion lies above the neutral and a free electron, so it's at best metastable.", "ωB97M-V": -0.3, "PBE0-D3(BJ)": -0.25, "r²SCAN-D4": -0.2, "B2GP-PLYP-D3(BJ)": -0.31}, {"member": "HfMe4", "note": "In ωB97M-V the anion lies above the neutral and a free electron, so it's at best metastable.", "ωB97M-V": -0.31, "PBE0-D3(BJ)": -0.3, "r²SCAN-D4": -0.28, "B2GP-PLYP-D3(BJ)": -0.31, "CCSD(T)": -0.19}], "agreement": {"margin": 0.05, "all methods": {"on_each_member's_sign": {"agree": 2, "disagree": 0, "too_close_to_tell": 1}, "on_each_pair's_order": {"agree": 2, "disagree": 0, "too_close_to_tell": 1}}, "PBE0-D3(BJ) against ωB97M-V": {"on_each_member's_sign": {"agree": 3, "disagree": 0}, "on_each_pair's_order": {"agree": 2, "disagree": 0, "too_close_to_tell": 1}, "mean_difference": 0.0467, "mean_absolute_difference_as_percent_of_the_mean_size": 18.7, "mean_absolute_difference_in_changes_between_members_as_percent_of_their_mean_size": 41.2}, "r²SCAN-D4 against ωB97M-V": {"on_each_member's_sign": {"agree": 2, "disagree": 0, "too_close_to_tell": 1}, "on_each_pair's_order": {"agree": 2, "disagree": 0, "too_close_to_tell": 1}, "mean_difference": 0.09, "mean_absolute_difference_as_percent_of_the_mean_size": 36.0, "mean_absolute_difference_in_changes_between_members_as_percent_of_their_mean_size": 64.7}, "B2GP-PLYP-D3(BJ) against ωB97M-V": {"on_each_member's_sign": {"agree": 3, "disagree": 0}, "on_each_pair's_order": {"agree": 2, "disagree": 0, "too_close_to_tell": 1}, "mean_difference": 0.0, "mean_absolute_difference_as_percent_of_the_mean_size": 2.7, "mean_absolute_difference_in_changes_between_members_as_percent_of_their_mean_size": 11.8}}}, {"quantity": "the peak of the total cross section for ionisation by electrons, in Å²", "methods_and_checks": ["The binary-encounter-Bethe (BEB) model, on PySCF's Hartree–Fock orbitals with its threshold moved to DFT's ionisation energy, or on G₀W₀'s levels from ωB97X-D3(BJ). Both have core potentials beyond Ne. On 1 measured peak cross section of a transition metal's compound, BEB on Hartree–Fock's levels is off by 0.30 Å² (2.0%), but that is too few to judge."], "members": [{"member": "HfCp2Me2", "BEB on Hartree–Fock's levels": 31.6, "BEB on G₀W₀'s levels": 36.4}, {"member": "HfCpMe3", "BEB on Hartree–Fock's levels": 24.6, "BEB on G₀W₀'s levels": 27.3}, {"member": "HfMe4", "BEB on Hartree–Fock's levels": 17.4, "BEB on G₀W₀'s levels": 18.8}], "agreement": {"BEB on G₀W₀'s levels against BEB on Hartree–Fock's levels": {"on_each_member's_sign": {"agree": 3, "disagree": 0}, "on_each_pair's_order": {"agree": 3, "disagree": 0}, "mean_difference": 2.97, "mean_absolute_difference_as_percent_of_the_mean_size": 12.1, "mean_absolute_difference_in_changes_between_members_as_percent_of_their_mean_size": 23.9}}}, {"quantity": "the mean static electronic polarisability, in Å³", "methods_and_checks": ["ωB97M-V without its VV10 term, in PySCF, with all electrons in x2c-TZVPPall and diffuse functions. The polarisability is the electronic part alone, from the dipole in small static fields. The check that follows covers only the members that are marked as within it. On 16 measured polarisabilities (of hydrides, halides, three metallocenes and OsO4), ωB97M-V is off by a mean of 0.31 Å³ (3.6%), which passes the limit of 6% that was set beforehand, as do its trends."], "members": [{"member": "HfCp2Me2", "ωB97M-V": 24.6}, {"member": "HfCpMe3", "ωB97M-V": 19.6}, {"member": "HfMe4", "ωB97M-V": 14.5}]}]}